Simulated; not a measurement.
{"formula": "YGe2", "space_group": "Cmmm", "property": "plasma frequency and Fermi velocity", "method": {"name": "r²SCAN", "program": "The DFT code and BoltzTraP2 26.3.1", "known_error": "In our tests on 28 metals, its plasma frequencies missed the measured ones by 13% in the median and were mostly too high, most of all in the magnets Fe and FeSn, at 1.7 and 2.6 times the measured."}, "notes": ["BoltzTraP2 interpolated the bands from 2499 irreducible k-points. The sums over the Fermi surface are at 300 K, without spin–orbit coupling. The plasma frequency is Drude's, unscreened. All electrons are taken to have one mean free path λ, which isn't calculated. Correlations that make electrons heavier are left out."], "caution": "The crystal's structure or ground state is in some doubt; see the notes after the results.", "structure": {"cell": {"a": 4.051, "b": 31.938, "c": 3.961}, "sites": [["Y", "4i", 0, 0.4299, 0], ["Y", "4j", 0, 0.3126, 0.5], ["Ge", "2a", 0, 0, 0], ["Ge", "2c", 0.5, 0, 0.5], ["Ge", "4i", 0, 0.1478, 0], ["Ge", "4i", 0, 0.2271, 0], ["Ge", "4j", 0, 0.0995, 0.5]], "relaxed_in": "r²SCAN", "starting_structure": "a calculated one from the Materials Cloud three-dimensional crystals database, as copied in the data set Massive Atomic Diversity"}, "values": {"plasma_frequency_eV": 3.62, "rms_fermi_velocity_1e5_m_per_s": 6.16, "resistivity_times_mean_free_path_1e-16_ohm_m2": 25.4, "lowest_plasma_frequency_eV": 2.84, "highest_plasma_frequency_eV": 4.15, "resistivity_times_mean_free_path_along_best_axis_1e-16_ohm_m2": 20.3, "resistivity_times_mean_free_path_along_worst_axis_1e-16_ohm_m2": 34.8}, "ground_state": {"method": "r²SCAN", "program": "dft", "energy_above_hull_meV_per_atom": 75, "magnetic_order": "none"}, "notes_on_the_results": {"notes": ["The plasma frequency is 4.15 eV along c, 3.75 along a and 2.84 along b, with a root mean square of 3.62.", "The resistivity times λ is 20.3 × 10⁻¹⁶ Ω m² along c, 24.9 along a and 34.8 along b, with a harmonic mean of 25.4.", "The remaining notes are on the crystal's structure and ground state.", "Another structure of this formula, one built by analogy with a form of TmGe₂, in space group Cmcm, lies 42 meV per atom below the crystal."]}, "run_times": {"this_property": ["r²SCAN single point with band energies, 10 runs (12 atoms, 192 k-points): from 15 s (bands at 65 k-points) to 2.0 min (bands at 1,250 k-points) on 16 vCPUs (AMD EPYC), summing to 8.3 min.", "BoltzTraP2, band interpolation and Boltzmann transport, 5 runs (12 atoms): from 3 s (6 bands, 65 irreducible k-points) to 39 s (7 bands, 2,499 irreducible k-points) on 4 vCPUs (AMD EPYC), summing to 60 s.", "Together these used 2.3 vCPU-hours."]}}